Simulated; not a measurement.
{"formula": "Y4PdSe3", "space_group": "Cmmm", "property": "Bader charges", "method": {"name": "r²SCAN, with Bader's analysis of the density", "program": "our DFT code", "known_error": "In our tests on over 100 crystals, our DFT code's and VASP's mean charges of an element differed by 0.01 e in the median, and by about 0.3 e at most, in perchlorates, where our DFT code's match a calculation with all the electrons."}, "notes": ["Sites are numbered by element in the order of the structure's list, and are given only where an element's atoms differ by 0.05 e or more.", "A Bader charge is not an oxidation state: in a salt it's usually smaller, and in an alloy it also counts how the atoms share the space.", "Our own script averages the atoms' charges, and gives any maximum of the density on a bond between two like atoms of a non-metal or metalloid to those atoms.", "Electrons between the atoms, as in an electride, count as an atom's unless the density has a maximum there."], "values": {"mean_charges_e": {"Y": 1.73, "Pd": -2.18, "Se": -1.58}, "charges_of_unlike_sites_e": {"Se1": -1.53, "Se2": -1.6}, "mean_basin_volumes_Å3": {"Y": 16.1, "Pd": 33.6, "Se": 32.1}}, "structure": {"cell": {"a": 8.288, "b": 11.65, "c": 4.019}, "sites": [["Y", "4g", 0.2643, 0, 0], ["Y", "4j", 0, 0.2536, 0.5], ["Pd", "2c", 0.5, 0, 0.5], ["Se", "2d", 0, 0, 0.5], ["Se", "4e", 0.25, 0.25, 0]], "relaxed_in": "r²SCAN", "starting_structure": "a calculated one from the Alexandria database"}, "ground_state": {"method": "r²SCAN", "program": "our DFT code", "energy_above_hull_meV_per_atom": 31, "magnetic_order": "none"}, "run_times": {"this_property": ["Our DFT code, r²SCAN single point with Bader charges (8 atoms, 432 k-points): 25 s on 4 vCPUs (AMD EPYC)."]}}